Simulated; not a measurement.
{"film": "Pt", "face": "Pt(111)", "precursor": "Pt(CH3)2(cod)", "co_reactants": ["H2O2"], "abbreviations": {"cod": "1,5-cyclooctadiene, C8H12"}, "about": "A calculated cycle of thermal atomic layer deposition (ALD), in growth on one face of the film itself, so it says nothing of nucleation on another material. Its values are calculated, and use a measurement only where they say so. The precursor and the process may never have been tried, and volatility wasn't calculated. * marks an adsorbed species, (g) a gas and (s) a solid. Formulas show which atoms are joined, and no multiple bonds.", "caveat": "In rev-vdW-DF2's tests of this slab with Cl, CO and an adatom, a finer k-mesh than the energies' moved an energy of adsorption by up to 0.02 eV (1.5%), a wider cell (where the site was the same) by 0.03 eV (1.7%), and more held layers by 0.04 eV (2.7%), where the percentages are of those energies' mean size.", "series": ["Thermal ALD on Pt(111) with H2O2, in which the metal's precursor changes", "Thermal ALD on Pt(111) from Pt(CH3)2(cod), in which the co-reactant changes", "Thermal ALD from Pt(CH3)2(cod) and H2O2, in which the film or its face changes"], "conditions": "Pt(CH3)2(cod) at 10 Pa for 2 s, then H2O2 at 100 Pa for 10 s, each followed by 5 s in vacuum.", "method": {"slab": "The slab was cut from the crystal at rev-vdW-DF2's lattice (a = 3.954 Å), and is 6.8 Å thick, with its lowest 50% of atoms held.", "dft": "Plane-wave PAW DFT in our DFT code. Each adsorbed fragment and each step was calculated alone on a slab about 11 to 14 Å wide. Learned potentials proposed poses and paths, and rev-vdW-DF2 gave the structures and the adsorbates' harmonic vibrations. r²SCAN+rVV10, optB88-vdW and RPBE are single points on those. optB88-vdW is close kin to rev-vdW-DF2, so their agreement shows little. RPBE has no dispersion, and can leave a molecule unbound on those structures, which acts as a false barrier to its landing, so its kinetics means little for bulky precursors.", "network": "The steps were listed by rule: the loss of each ligand, the scissions of small fragments, chosen transfers of H and of ligands, and the ways to volatile products. A step outside that list may be faster. A metal complex or silane that any of our cycles doses is taken only in the pose in which it lands, even where a step makes it on the face. Some have a form that is lower by 0.2 to about 2 eV, so such a step can be far too slow. A larger ligand breaks down only by the one or two routes that a rough search with the learned potential PET-MAD found easiest, and takes H in one order. That choice matters: for one Ru precursor, adding other cycles' carbon fragments cut the growth 7 to 600 times, and the precursor's own deposition thousands of times.", "rates": "Harmonic transition-state theory, on the adsorbates' own modes less a saddle's lowest, with those under 50 cm⁻¹ raised to that, and ideal gases with their full entropy. There's no tunnelling, and equivalent paths count once. Diffusion and a molecule's landing in its adsorbed state are assumed to have no barrier. An atom joins or leaves a solid, with no barrier, as a bare adatom. On a flat face a lone one usually lies well above the solid, so the last ligand may leave more easily at a real step or island. A metal atom can also do so with one of the face's O, as at a kink, and in a further run with one halogen. Either can give etching, which may or may not be real. Where DFT's layers of a compound film's own elements, or of Al or Zn, gather into islands, atoms also pass straight between those and the solids, which can speed etching as well as growth, though a step's values are a lone adatom's. Other atoms first have to leave theirs.", "simulation": "Our own mean-field rate equations, with 15 sites a nm² and nothing fitted to measurements, ran from the clean face for up to 100 cycles. Residues can go on building up for thousands, so even a growth that isn't marked as still changing may later fall, or stop. By-products never return, one with a metal, Si or B but no C or H leaves no faster than its vapour pressure in that functional allows (where it isn't also a reactant, and the calculated solids and 100 Pa of O2 can make it up; RPBE's is often many powers of ten above the others', and can give false etching), and the face keeps its structure. In a cycle, residues stay on top and block the face, and a solid that their chemical potentials favour is only noted. The precursor was also run by itself, on the steps that all its cycles on this face share, and once more with its metal's carbides, nitrides, oxides and phosphides free to grow and one atomic layer of the film within reach. Any carbon of its own can also become graphite, with no barrier, in a third such run, and in no other. In those three its own O, and its N except on a nitride, are crowded as its other fragments are. No other solid has a surface of its own, so the model can miss the growth of an oxide that ends a real window. The cycles ended sooner only where they repeated exactly, or were very slow to integrate. Any others are marked as still changing if their deposit varied by over 5% plus 0.005 atoms a nm² in the last 30, unless they swing. A swing's mean can depend on the time steps. Bare foreign adatoms that are under 1e-20 a site name no solid, unless the face also holds islands of them, or bare carbon chains.", "crowding": "A fragment's binding weakens as in DFT's layers of it, or of one with the same two or more atoms other than H, and steeply beyond the densest, which a small cell can make too sharp for a large ligand. Any other, and NH3, is raised by the layer's spreading pressure times its van der Waals footprint, and if it's volatile by at most its binding. Any attraction in DFT's layers is left out, unless single atoms gather into islands. A gas with a calculated vapour pressure counts as volatile above 1e-4 Pa, a sharp switch that can itself start or stop the growth. Only this cycle's own layers lend their curves, so another cycle on this face may crowd the same fragment differently. A molecule that may lie on top of the layer takes almost no room, so one that evaporates slowly can pile up past a layer. A metal complex's saddle is raised as its reactants are, and any other by the mean of its two sides. There are no hydrogen bonds between unlike species, so NH3 and H2O are hindered too much. In 5678 of our rev-vdW-DF2 calculations of a fragment or a saddle in a layer of another, made after this rule was chosen, the mean rise was 0.52 eV, and 0.80 eV by this rule, whose mean error was 0.50 eV (77% of the rises' mean size). 40% of those layers were of O, CO, Cl or F, and 75% on pure metals. A full layer can jam, since a step's products need their whole size in it, which can give a false lack of growth. Growth can be very sensitive to those sizes: making one residue 7% smaller cut one cycle's a hundredfold, and giving fragments that differ only in H their own sizes, in place of one, moved some onsets by over 200 K, in several functionals alike. The model also assumes that H crowds only H, that bare metal atoms crowd only each other, that a co-reactant's own O, N, halogen, Si, B, Al or Zn species crowd only each other (but for O beside a halide or oxide precursor), and that all the rest crowd each other. In DFT's layers those groups do crowd each other. The assumption stands in for a real layer's defects and for reactions on top of it, so the groups' amounts can add up to more than a real face holds. One further run has a single group. Where a layer was calculated in two cells, and its lone fragment binds more strongly in the wider one than in the narrower, that gain is left out, as is any smaller repulsion."}, "checks_against_measurements": ["This model missed our pass mark against published processes (70% of each outcome right, and temperatures within 50 K, better than guessing their median and 75% in order). So did an earlier version, whose cases guided its changes. It ran at its own doses, on flat faces, and is fitted to no case, but wasn't built blind to any. Growth counted, self-limited or not, at any temperature that the paper tried, unless one foreign solid stayed favoured. The figures are rev-vdW-DF2's. Its new cases are too few for a pass. Of 6 processes that grew the metal, it grew it in 3, but all of those are just old cases with one more dose. In 6 that grew an oxide or a nitride, it grew no metal, but nothing else either. For 7 precursors, its temperatures of decomposition were a mean 219 K from the published ones (42% of the absolute temperature; +162 K with its sign), or 120 K (23%; +40 K) if their carbon can become graphite, against 85 K for guessing their median. Many of the published ones are only upper bounds, and one is disputed. On the old cases, which are no test of the changes, it grew the metal in 19 of the 24 that did (RPBE in 4, and rev-vdW-DF2 in 2 if every adsorbate crowds every other), and wrongly in 3 of the 11 that didn't. It was off by 78 K (16%; +58 K) in 18 lowest reported temperatures of growth, against 47 K for guessing, and by 267 K (50%; +255 K) in 8 of decomposition, or 126 K (24%; +37 K) with graphite, against 86 K. Temperatures outside 50 to 650 °C count as those ends, and without graphite 9 of the 15 precursors didn't decompose below 650 °C. Most of the processes that grew the metal burn the ligands of Ru, Rh or Ir, and none confirms the model's growth from a chloride, or of a silicide or an aluminide.", "The model also missed our pass mark on published processes for Co, Cu, Ni, Pt, W and four nitrides, with no silicide or aluminide among them. They were listed beforehand, but the model was then changed after runs on closely related cycles, and a few weren't calculated. In rev-vdW-DF2 it grew the metal in 13 of 15 that did (7 if every adsorbate crowds every other, and 4 in RPBE), though two of those were only a Cu precursor's own decomposition. The count stayed at 13 until more of nitrogen's steps were added, which made it 14, but that came after these results had been seen, so the gain is no test. It grew the metal in just 2 of 12 more that had been set aside as poorer tests. It grew a conducting nitride in 2 of 10 that did, and only from 450 °C. Of 28 that gave an oxide, another nitride or nothing, it wrongly grew the conductor in 11 (4 with that crowding), and nothing in 14. With O₂ or O₃ as the only co-reactant, all 12 processes of Co, Cu, Ni and W really gave oxides, but it gave the metal in 7. It was off by a mean 122 K (23% of the absolute temperature; +89 K with its sign) in 11 lowest reported temperatures of growth, most of all on the nitrides, against 79 K for guessing their median. In 11 temperatures of decomposition, many only bounds and none on Cu or Ni, it was off by 264 K (51%; +264 K), or 135 K (26%; +84 K) with graphite, against 66 K. Those figures count as 650 °C the 2 that didn't grow below that, and the 7 that didn't decompose (1 with graphite).", "Against the tabulated enthalpies of 26 whole reactions of 12 precursors (halides, carbonyls and RuO₄), for each molecule of precursor, the mean absolute error was 1.57 eV (47% of the mean size) in rev-vdW-DF2, 1.59 (47%) in r²SCAN+rVV10, 1.94 (57%) in optB88-vdW and 1.76 (52%) in RPBE. Every one was too far uphill in every method, so the methods' spread doesn't show this error. VASP repeated three of them in all but RPBE, and was a further 0.05 to 0.36 eV uphill (2% to 13% of the error). In rev-vdW-DF2, 93 differences between them of over 0.3 eV (5.1 on average) were 15% off, and 95% had the right sign. So rev-vdW-DF2 missed our pass mark (0.5 eV and 15%). For 3 that burn two precursors' ligands, the mean absolute error was 5.53 eV (8.9% of the mean size) in rev-vdW-DF2, 4.46 (7.1%) in r²SCAN+rVV10, 5.67 (9.1%) in optB88-vdW and 4.88 (7.8%) in RPBE. So rev-vdW-DF2 missed our pass mark (the same).", "Against 15 barriers of small molecules on Ru, Rh, Ir and NiAl, derived from measurements (three are those of functionals that match molecular beams, one of them RPBE), the mean absolute error was 0.41 eV (46% of the mean size) in rev-vdW-DF2, 0.50 (55%) in r²SCAN+rVV10, 0.35 (39%) in optB88-vdW and 0.16 (18%) in RPBE. On average rev-vdW-DF2 put the 7 from the gas 0.56 eV (77%) too low, the 5 splittings on the surface 0.29 eV (31%) too low and the 3 recombinations 0.28 eV (22%) too high. In rev-vdW-DF2, 29 differences between them of over 0.2 eV (0.87 on average) were 58% off, and 86% had the right sign. So rev-vdW-DF2 missed our pass mark (0.2 eV and 25%, with differences under 50% off and 85% right in sign). RPBE met it. Trends between faces are barely tested. No measured case had a halogen, a precursor or a large ligand, or was on Mo or a silicide.", "Against 9 binding energies of H, O and small molecules on Ru, Rh and Ir, derived from measurements, the mean absolute error was 0.33 eV (29% of the mean size) in rev-vdW-DF2, 0.49 (43%) in r²SCAN+rVV10, 0.33 (29%) in optB88-vdW and 0.29 (25%) in RPBE. In rev-vdW-DF2, all of them were too strong. RPBE's error is mostly that of NH₃ and two alkanes, which it binds too weakly or not at all. In rev-vdW-DF2, 7 differences between them of over 0.2 eV (0.61 on average) were 25% off, and 100% had the right sign. So rev-vdW-DF2 missed our pass mark (0.2 eV and 25%, with differences under 50% off and 85% right in sign). Trends between faces are barely tested. No measured case had a halogen, a precursor or a large ligand, or was on Mo or a compound."], "this_network": {"fragments": 106, "steps": {"with a saddle": 181, "with no saddle on their lowest proposed path": 7, "with an estimated top": 3, "left out for want of a value": 1}, "layers": 11, "left_out": ["CH3OH* → CH3* + OH*"]}, "how_steps_are_given": "Each functional's list is the reaction energy and the barrier (electronic, in eV), and log10 of the rate constant per second at 200, 300 and 400 °C. All are for the bare face, and count from reactants that lie apart, so crowding changes them. A rate is the constant times each reactant's coverage, and a landing's is for one site at its dose's pressure. The bonds and the prefactor are rev-vdW-DF2's, and the prefactor goes with the electronic barrier at 300 °C. The lists of fastest steps rank only scissions, chosen transfers and desorption, and not additions or most other reverse steps, which may be faster.", "cycle": {"simulation": "rev-vdW-DF2's at 325 °C", "outcome": "self-limited growth", "its last cycle's balance for each Pt atom, to two figures, without traces but with side reactions, which an endless supply of gas can make huge": "Pt(CH3)2(cod)(g) + 300 H2O2(g) → Pt(s) + 7.6 CO2(g) + 0.14 C2H2(g) + 1.7 CO(g) + 5 H2(g) + 140 O2(g) + 310 H2O(g)", "route": "One closed route along that cycle's net flows, for one unit of Pt. Others run beside it, so its net reaction needn't be the balance.", "net": {"reaction": "Pt(CH3)2(cod)(g) + 29 H2O2(g) → Pt(s) + 10 CO2(g) + 38 H2O(g)", "electronic energy, and free energy at 200, 300 and 400 °C with each gas at 1 bar, in eV": {"rev-vdW-DF2": [-89.86, -102.26, -104.71, -107.09], "r²SCAN+rVV10": [-93.07, -105.47, -107.92, -110.3], "optB88-vdW": [-89.61, -102.01, -104.46, -106.85], "RPBE": [-92.32, -104.72, -107.17, -109.55]}, "agreement": "The functionals agree on the sign at 300 °C, where they differ by up to 3.46 eV, or 3% of its mean size.", "by_other_methods": {"about": "Enthalpy at 298 K, partly from measurement. The gases and the solid's free atoms are in each method, in Gaussians, with rev-vdW-DF2's vibrations. The atoms condense by their elements' measured enthalpies of sublimation (CRC Handbook, 2000), and a compound forms from its elements in rev-vdW-DF2. It has no spin–orbit coupling, whose lowering of a heavy atom would put deposition further downhill. No rate or simulation uses it. Against the tabulated enthalpies of 12 reductions of gaseous halides and oxides by H₂, the mean absolute error was 0.46 eV (20% of the mean size) in ωB97M-V, 0.55 (23%) in ωB97M(2) and 0.35 (15%) in CCSD(T). So ωB97M-V missed our pass mark (0.5 eV and 15%). On the 26 reactions by which the slabs' methods were checked, the mean absolute error was 0.72 eV (21% of the mean size) in ωB97M-V, 0.85 (25%) in ωB97M(2) and 0.32 (9.4%) in CCSD(T). On the 3 that burn ligands, the mean absolute error was 1.68 eV (2.7% of the mean size) in ωB97M-V, 1.68 (2.7%) in ωB97M(2) and 0.32 (2.1%) in CCSD(T) (on the 1 that gave a value). No scored case had Rh or Ir.", "enthalpy_at_25_°C_eV": {"CCSD(T)": -96.91, "ωB97M-V": -95.53, "ωB97M(2)": -96.54}}}, "doses": [{"dose": "Pt(CH3)2(cod)", "sum": "Pt(CH3)2(cod)(g) + 13/2 O* → Pt(s) + CCHCHCCCHCHC* + 1/2 CCHCHC* + 13/2 H2O(g)", "steps": [{"step": "Pt(CH3)2(cod)(g) → Pt(CH3)2(cod)*", "rev-vdW-DF2": [-2.1, 0.0, 3.6, 3.6, 3.6], "r²SCAN+rVV10": [-2.68, 0.0, 3.6, 3.6, 3.6], "optB88-vdW": [-2.19, 0.0, 3.6, 3.6, 3.6], "RPBE": [0.37, 0.37, -6.4, -5.6, -5.0]}, {"step": "Pt(CH3)2(cod)* → Pt(CH3)(cod)* + CH3*, with no saddle by assumption", "note": "Many starts of Pt(CH3)2(cod)* fell apart as they relaxed on the learned potential PET-MAD, so the simulation lets it split and rejoin with no saddle, beside any path that has one. DFT didn't test that.", "reaction_energy_eV": {"rev-vdW-DF2": -0.61, "r²SCAN+rVV10": -0.64, "optB88-vdW": -0.59, "RPBE": -0.8}}, {"step": "Pt(CH3)(cod)* → Pt(cod)* + CH3*", "rev-vdW-DF2": [-0.84, 0.45, 9.0, 9.8, 10.3], "r²SCAN+rVV10": [-0.84, 0.5, 8.4, 9.3, 9.9], "optB88-vdW": [-0.84, 0.5, 8.4, 9.3, 9.9], "RPBE": [-1.31, 0.34, 10.1, 10.7, 11.1], "bonds_at_the_saddle": "Pt–C 2.28 Å", "log10_prefactor": 13.7}, {"step": "Pt(cod)* → Pt(cyclo[CH2CH2CHCHCH2CHCHCH])* + H*", "rev-vdW-DF2": [0.28, 1.15, 2.6, 4.4, 5.7], "r²SCAN+rVV10": [0.07, 1.18, 2.3, 4.1, 5.5], "optB88-vdW": [0.41, 1.16, 2.5, 4.3, 5.6], "RPBE": [0.87, 1.4, -0.1, 2.2, 3.8], "bonds_at_the_saddle": "C–H 1.60 Å", "log10_prefactor": 14.6}, {"step": "Pt(cyclo[CH2CH2CHCHCH2CHCHCH])* → Pt* + cyclo[CH2CH2CHCHCH2CHCHCH]*", "note": "Its top is the highest of several saddles.", "rev-vdW-DF2": [0.52, 1.34, -1.3, 1.2, 2.9], "r²SCAN+rVV10": [0.38, 1.27, -0.6, 1.7, 3.4], "optB88-vdW": [0.56, 1.37, -1.6, 0.9, 2.7], "RPBE": [0.91, 1.77, -5.9, -2.6, -0.3], "bonds_at_the_saddle": "Pt–C 2.69 Å", "log10_prefactor": 12.9}, {"step": "cyclo[CH2CH2CHCHCH2CHCHCH]* → cyclo[CCHCH2CH2CHCHCH2CH]* + H*", "rev-vdW-DF2": [0.06, 0.66, 7.5, 8.5, 9.2], "r²SCAN+rVV10": [-0.06, 0.6, 8.1, 9.0, 9.7], "optB88-vdW": [0.18, 0.77, 6.2, 7.5, 8.4], "RPBE": [0.16, 0.76, 6.4, 7.6, 8.5], "bonds_at_the_saddle": "C–H 1.58 Å", "log10_prefactor": 14.3}, {"step": "cyclo[CCHCH2CH2CHCHCH2CH]* → cyclo[CCH2CH2CHCCHCH2CH]* + H*", "rev-vdW-DF2": [-0.28, 0.48, 9.1, 9.7, 10.2], "r²SCAN+rVV10": [-0.33, 0.47, 9.2, 9.8, 10.2], "optB88-vdW": [-0.15, 0.62, 7.6, 8.5, 9.1], "RPBE": [-0.09, 0.68, 7.0, 8.0, 8.7], "bonds_at_the_saddle": "C–H 1.50 Å", "log10_prefactor": 13.9}, {"step": "cyclo[CCH2CH2CHCCHCH2CH]* → cyclo[CCHCH2CHCCHCH2CH]* + H*", "rev-vdW-DF2": [-0.07, 0.78, 6.0, 7.3, 8.2], "r²SCAN+rVV10": [-0.17, 0.75, 6.4, 7.6, 8.4], "optB88-vdW": [0.05, 0.9, 4.7, 6.2, 7.3], "RPBE": [0.09, 0.93, 4.4, 5.9, 7.0], "bonds_at_the_saddle": "C–H 1.58 Å", "log10_prefactor": 14.1}, {"step": "cyclo[CCHCH2CHCCHCH2CH]* → cyclo[CCCH2CHCCHCH2CH]* + H*", "rev-vdW-DF2": [0.21, 1.02, 3.6, 5.4, 6.6], "r²SCAN+rVV10": [0.05, 0.94, 4.4, 6.0, 7.1], "optB88-vdW": [0.33, 1.13, 2.4, 4.4, 5.7], "RPBE": [0.33, 1.14, 2.4, 4.3, 5.7], "bonds_at_the_saddle": "C–H 1.51 Å", "log10_prefactor": 14.3}, {"step": "cyclo[CCCH2CHCCHCH2CH]* → cyclo[CCCHCH2CHCCHCH]* + H*", "rev-vdW-DF2": [0.11, 1.05, 3.8, 5.5, 6.7], "r²SCAN+rVV10": [0.0, 1.1, 3.3, 5.0, 6.3], "optB88-vdW": [0.21, 1.07, 3.5, 5.3, 6.5], "RPBE": [0.23, 1.1, 3.2, 5.0, 6.3], "bonds_at_the_saddle": "C–H 1.35 Å", "log10_prefactor": 14.7}, {"step": "cyclo[CCCHCH2CHCCHCH]* → CCHCH2CHCCHCHC*", "rev-vdW-DF2": [-0.67, 1.03, 2.8, 4.7, 6.0], "r²SCAN+rVV10": [-0.81, 1.03, 2.8, 4.7, 6.0], "optB88-vdW": [-0.71, 0.99, 3.2, 5.0, 6.3], "RPBE": [-0.81, 0.97, 3.5, 5.2, 6.5], "bonds_at_the_saddle": "C–C 1.98 Å", "log10_prefactor": 13.7}, {"step": "CCHCH2CHCCHCHC* → CCHCHCHCCHCHC* + H*", "rev-vdW-DF2": [0.18, 1.07, 3.5, 5.3, 6.5], "r²SCAN+rVV10": [0.1, 1.13, 2.9, 4.7, 6.0], "optB88-vdW": [0.25, 1.11, 3.1, 4.9, 6.2], "RPBE": [0.31, 1.17, 2.5, 4.4, 5.7], "bonds_at_the_saddle": "C–H 1.52 Å", "log10_prefactor": 14.7}, {"step": "CCHCHCHCCHCHC* → CCHCHCCCHCHC* + H*", "rev-vdW-DF2": [0.01, 0.72, 7.1, 8.2, 9.0], "r²SCAN+rVV10": [0.04, 0.85, 5.7, 7.0, 8.0], "optB88-vdW": [-0.03, 0.68, 7.5, 8.6, 9.3], "RPBE": [-0.25, 0.49, 9.5, 10.2, 10.7], "bonds_at_the_saddle": "C–H 1.50 Å", "log10_prefactor": 14.5}, {"step": "CH3* → CH2* + H*", "times": "2", "rev-vdW-DF2": [0.09, 0.7, 5.6, 6.7, 7.5], "r²SCAN+rVV10": [-0.02, 0.63, 6.4, 7.3, 8.0], "optB88-vdW": [0.22, 0.83, 4.2, 5.6, 6.5], "RPBE": [0.28, 0.88, 3.7, 5.2, 6.2], "bonds_at_the_saddle": "C–H 1.54 Å", "log10_prefactor": 12.9}, {"step": "CH2* → CH* + H*", "times": "2", "rev-vdW-DF2": [-0.62, 0.18, 12.1, 12.3, 12.4], "r²SCAN+rVV10": [-0.77, 0.08, 13.0, 13.1, 13.1], "optB88-vdW": [-0.5, 0.28, 11.0, 11.3, 11.6], "RPBE": [-0.52, 0.27, 11.2, 11.5, 11.7], "bonds_at_the_saddle": "C–H 1.35 Å", "log10_prefactor": 13.9}, {"step": "CH* → C* + H*", "times": "1/2", "rev-vdW-DF2": [0.46, 1.2, 1.6, 3.6, 5.1], "r²SCAN+rVV10": [0.29, 1.1, 2.6, 4.5, 5.8], "optB88-vdW": [0.55, 1.3, 0.5, 2.8, 4.4], "RPBE": [0.61, 1.36, -0.1, 2.2, 3.9], "bonds_at_the_saddle": "C–H 1.54 Å", "log10_prefactor": 14.2}, {"step": "2 CH* → C2H2*", "times": "1/2", "note": "Its lowest proposed path had no saddle. Any further barrier is the height of a pose on that path over the lowest one.", "rev-vdW-DF2": [0.65, 1.58, -3.9, -0.9, 1.2], "r²SCAN+rVV10": [0.79, 1.68, -5.0, -1.8, 0.4], "optB88-vdW": [0.61, 1.58, -3.9, -0.9, 1.2], "RPBE": [0.66, 1.61, -4.2, -1.2, 0.9], "log10_prefactor": 13.0}, {"step": "C2H2* + C* → CHCHC*", "times": "1/2", "rev-vdW-DF2": [0.11, 1.41, -1.6, 1.0, 2.8], "r²SCAN+rVV10": [0.22, 1.59, -3.5, -0.6, 1.5], "optB88-vdW": [0.08, 1.36, -1.1, 1.4, 3.2], "RPBE": [0.05, 1.35, -0.9, 1.5, 3.3], "bonds_at_the_saddle": "C–C 2.11 Å", "log10_prefactor": 13.4}, {"step": "CHCHC* + CH* → CHCHCHC*", "times": "1/2", "rev-vdW-DF2": [0.14, 1.3, -0.8, 1.6, 3.3], "r²SCAN+rVV10": [0.37, 1.46, -2.4, 0.3, 2.2], "optB88-vdW": [-0.01, 1.34, -1.1, 1.3, 3.1], "RPBE": [-0.04, 1.37, -1.4, 1.1, 2.9], "bonds_at_the_saddle": "C–C 2.03 Å", "log10_prefactor": 13.1}, {"step": "CHCHCHC* → CCHCHC* + H*", "times": "1/2", "rev-vdW-DF2": [-0.17, 0.46, 9.1, 9.7, 10.2], "r²SCAN+rVV10": [-0.39, 0.29, 10.9, 11.2, 11.5], "optB88-vdW": [0.06, 0.71, 6.5, 7.6, 8.4], "RPBE": [0.11, 0.77, 5.8, 7.1, 7.9], "bonds_at_the_saddle": "C–H 1.51 Å", "log10_prefactor": 13.8}, {"step": "H* + O* → OH*", "times": "13/2", "rev-vdW-DF2": [0.03, 1.01, 2.4, 4.3, 5.7], "r²SCAN+rVV10": [0.15, 1.2, 0.3, 2.6, 4.2], "optB88-vdW": [-0.04, 0.97, 2.8, 4.7, 6.0], "RPBE": [-0.11, 0.94, 3.2, 5.0, 6.2], "bonds_at_the_saddle": "O–H 1.64 Å", "log10_prefactor": 13.2}, {"step": "OH* + H* → H2O*", "times": "13/2", "rev-vdW-DF2": [-0.59, 0.3, 9.9, 10.5, 10.9], "r²SCAN+rVV10": [-0.45, 0.45, 8.3, 9.2, 9.8], "optB88-vdW": [-0.66, 0.25, 10.4, 10.9, 11.3], "RPBE": [-0.82, 0.18, 11.2, 11.5, 11.8], "bonds_at_the_saddle": "O–H 1.67 Å", "log10_prefactor": 13.1}, {"step": "H2O* → H2O(g)", "times": "13/2", "rev-vdW-DF2": [0.4, 0.4, 11.0, 11.5, 11.9], "r²SCAN+rVV10": [0.54, 0.54, 9.5, 10.3, 10.8], "optB88-vdW": [0.41, 0.41, 10.9, 11.5, 11.8], "RPBE": [-0.01, 0.0, 13.0, 13.1, 13.1], "log10_prefactor": 15.1}, {"step": "Pt* → Pt(s)", "reaction_energy_eV": {"rev-vdW-DF2": -1.16, "r²SCAN+rVV10": -1.13, "optB88-vdW": -1.11, "RPBE": -1.03}}]}, {"dose": "H2O2", "sum": "CCHCHCCCHCHC* + 1/2 CCHCHC* + 29 H2O2(g) → 10 CO2(g) + 63/2 H2O(g) + 13/2 O*", "steps": [{"step": "H2O2(g) → H2O2*", "times": "29", "rev-vdW-DF2": [-0.5, 0.0, 5.1, 5.1, 5.1], "r²SCAN+rVV10": [-0.66, 0.0, 5.1, 5.1, 5.1], "optB88-vdW": [-0.52, 0.0, 5.1, 5.1, 5.1], "RPBE": [0.05, 0.05, 1.7, 2.0, 2.2]}, {"step": "H2O2* → 2 OH*", "times": "29", "rev-vdW-DF2": [-1.65, 0.14, 11.1, 11.4, 11.6], "r²SCAN+rVV10": [-1.94, 0.14, 11.1, 11.3, 11.5], "optB88-vdW": [-1.61, 0.14, 11.1, 11.3, 11.5], "RPBE": [-1.28, 0.31, 9.3, 9.9, 10.3], "bonds_at_the_saddle": "O–O 1.57 Å", "log10_prefactor": 12.6}, {"step": "2 OH* → H2O* + O*", "times": "63/2", "rev-vdW-DF2": [-0.62, 0.0, 13.0, 13.1, 13.1], "r²SCAN+rVV10": [-0.6, 0.0, 13.0, 13.1, 13.1], "optB88-vdW": [-0.62, 0.0, 13.0, 13.1, 13.1], "RPBE": [-0.71, 0.0, 13.0, 13.1, 13.1], "bonds_at_the_saddle": "O–H 1.18 Å, H–O 1.24 Å", "log10_prefactor": 13.1}, {"step": "CCHCHCCCHCHC* + O* → CCHCHC(O)CCHCHC*", "rev-vdW-DF2": [-0.35, 1.03, 2.2, 4.1, 5.4], "r²SCAN+rVV10": [-0.36, 1.21, 0.2, 2.4, 4.0], "optB88-vdW": [-0.18, 1.03, 2.1, 4.0, 5.3], "RPBE": [-0.23, 1.09, 1.5, 3.5, 4.9], "bonds_at_the_saddle": "C–O 2.02 Å", "log10_prefactor": 13.1}, {"step": "CCHCHC(O)CCHCHC* → CCHCHCO* + CCHCHC*", "rev-vdW-DF2": [-0.47, 0.88, 4.1, 5.7, 6.8], "r²SCAN+rVV10": [-0.54, 0.86, 4.4, 5.9, 7.0], "optB88-vdW": [-0.56, 0.94, 3.5, 5.2, 6.4], "RPBE": [-0.71, 0.96, 3.3, 5.1, 6.3], "bonds_at_the_saddle": "C–C 1.97 Å", "log10_prefactor": 13.5}, {"step": "CCHCHC* + O* → CCHCHCO*", "times": "3/2", "rev-vdW-DF2": [-0.78, 1.65, -3.8, -0.8, 1.4], "r²SCAN+rVV10": [-0.42, 2.03, -7.9, -4.1, -1.5], "optB88-vdW": [-1.03, 1.51, -2.3, 0.4, 2.4], "RPBE": [-1.4, 1.39, -1.1, 1.5, 3.3], "bonds_at_the_saddle": "C–O 1.97 Å", "log10_prefactor": 13.7}, {"step": "CCHCHCO* → CHCHC* + CO*", "times": "5/2", "rev-vdW-DF2": [-0.48, 0.82, 4.9, 6.4, 7.4], "r²SCAN+rVV10": [-0.74, 0.72, 6.0, 7.2, 8.1], "optB88-vdW": [-0.28, 0.94, 3.6, 5.3, 6.4], "RPBE": [-0.19, 1.04, 2.6, 4.4, 5.7], "bonds_at_the_saddle": "C–C 2.10 Å", "log10_prefactor": 13.6}, {"step": "CHCHC* + O* → CCHCHO*", "times": "5/2", "rev-vdW-DF2": [-0.84, 1.17, 0.9, 3.1, 4.6], "r²SCAN+rVV10": [-0.65, 1.36, -1.1, 1.4, 3.1], "optB88-vdW": [-0.93, 1.13, 1.3, 3.4, 4.8], "RPBE": [-1.1, 1.12, 1.4, 3.5, 4.9], "bonds_at_the_saddle": "C–O 2.51 Å", "log10_prefactor": 13.3}, {"step": "CCHCHO* → CCHCO* + H*", "times": "5/2", "rev-vdW-DF2": [-0.35, 0.56, 8.8, 9.7, 10.3], "r²SCAN+rVV10": [-0.41, 0.59, 8.6, 9.4, 10.1], "optB88-vdW": [-0.26, 0.64, 8.0, 9.0, 9.7], "RPBE": [-0.38, 0.51, 9.4, 10.2, 10.7], "bonds_at_the_saddle": "C–H 1.50 Å", "log10_prefactor": 14.6}, {"step": "CCHCO* → CHC* + CO*", "times": "5/2", "rev-vdW-DF2": [0.0, 0.87, 5.2, 6.7, 7.8], "r²SCAN+rVV10": [-0.14, 0.86, 5.3, 6.8, 7.9], "optB88-vdW": [0.07, 0.85, 5.3, 6.9, 7.9], "RPBE": [0.09, 0.89, 5.0, 6.6, 7.7], "bonds_at_the_saddle": "C–C 2.21 Å", "log10_prefactor": 14.4}, {"step": "CHC* + O* → CHCO*", "times": "5/2", "rev-vdW-DF2": [-1.59, 1.23, -0.4, 1.9, 3.5], "r²SCAN+rVV10": [-1.31, 1.42, -2.4, 0.3, 2.1], "optB88-vdW": [-1.7, 1.2, -0.1, 2.2, 3.8], "RPBE": [-2.02, 1.18, 0.2, 2.4, 3.9], "bonds_at_the_saddle": "C–O 2.05 Å", "log10_prefactor": 12.8}, {"step": "CHCO* → CO* + CH*", "times": "5/2", "rev-vdW-DF2": [-1.0, 0.75, 6.0, 7.4, 8.3], "r²SCAN+rVV10": [-1.16, 0.69, 6.7, 7.9, 8.8], "optB88-vdW": [-0.95, 0.79, 5.6, 7.0, 8.0], "RPBE": [-0.95, 0.76, 5.9, 7.3, 8.2], "bonds_at_the_saddle": "C–C 1.87 Å", "log10_prefactor": 13.9}, {"step": "H2O* → H2O(g)", "times": "63/2", "values": "as above"}, {"step": "CH* → C* + H*", "times": "5/2", "values": "as above"}, {"step": "CO* + O* → CO2*", "times": "10", "rev-vdW-DF2": [-0.09, 1.02, 2.1, 4.0, 5.4], "r²SCAN+rVV10": [0.17, 1.14, 0.8, 3.0, 4.5], "optB88-vdW": [-0.21, 0.98, 2.5, 4.4, 5.7], "RPBE": [-0.72, 0.95, 2.9, 4.7, 6.0], "bonds_at_the_saddle": "O–C 1.96 Å", "log10_prefactor": 13.0}, {"step": "CO2* → CO2(g)", "times": "10", "rev-vdW-DF2": [0.17, 0.17, 12.3, 12.5, 12.6], "r²SCAN+rVV10": [0.26, 0.26, 11.4, 11.7, 11.9], "optB88-vdW": [0.23, 0.23, 11.7, 12.0, 12.2], "RPBE": [-0.1, 0.0, 13.0, 13.1, 13.1], "log10_prefactor": 14.0}, {"step": "OH* + C* → COH*", "times": "5/2", "rev-vdW-DF2": [-1.29, 0.71, 5.7, 7.0, 7.9], "r²SCAN+rVV10": [-1.1, 0.84, 4.3, 5.8, 6.9], "optB88-vdW": [-1.31, 0.71, 5.7, 7.0, 8.0], "RPBE": [-1.55, 0.61, 6.8, 7.9, 8.7], "bonds_at_the_saddle": "C–O 2.21 Å", "log10_prefactor": 13.3}, {"step": "COH* → CO* + H*", "times": "5/2", "rev-vdW-DF2": [-0.48, 0.95, 4.2, 5.7, 6.8], "r²SCAN+rVV10": [-0.52, 1.0, 3.7, 5.3, 6.4], "optB88-vdW": [-0.47, 0.98, 3.9, 5.5, 6.6], "RPBE": [-0.48, 1.01, 3.6, 5.2, 6.4], "bonds_at_the_saddle": "O–H 1.31 Å", "log10_prefactor": 14.1}, {"step": "H* + O* → OH*", "times": "15/2", "values": "as above"}]}]}, "competing_reactions": {"fastest_steps_of_each_reactant_and_ligand": {"Pt(CH3)2(cod)*": [{"step": "Pt(CH3)2(cod)* → Pt(CH3)(cod)* + CH3*, with no saddle by assumption", "values": "as above"}, {"step": "Pt(CH3)2(cod)* → Pt(CH3)2* + cod*", "note": "Its lowest proposed path only rose, with no saddle, so the barrier is a lower bound for that path.", "rev-vdW-DF2": [-0.49, 0.33, 10.9, 11.5, 11.9], "r²SCAN+rVV10": [-0.6, 0.36, 10.5, 11.2, 11.7], "optB88-vdW": [-0.43, 0.24, 11.9, 12.3, 12.6], "RPBE": [-0.66, 0.02, 13.0, 13.1, 13.1], "log10_prefactor": 14.4}, {"step": "Pt(CH3)2(cod)* → Pt(cyclo[CH2CH2CHCHCH2CHCHCH])(CH3)2* + H*", "rev-vdW-DF2": [-0.47, 0.51, 9.6, 10.4, 11.0], "r²SCAN+rVV10": [-0.65, 0.5, 9.6, 10.4, 11.0], "optB88-vdW": [-0.33, 0.49, 9.8, 10.6, 11.1], "RPBE": [-0.28, 0.45, 10.2, 10.9, 11.4], "bonds_at_the_saddle": "C–H 2.58 Å", "log10_prefactor": 14.9}, {"step": "Pt(CH3)2(cod)* → Pt(CH3)2(cod)(g)", "rev-vdW-DF2": [2.1, 2.1, -3.2, 0.6, 3.3], "r²SCAN+rVV10": [2.68, 2.68, -9.4, -4.5, -1.1], "optB88-vdW": [2.19, 2.19, -4.1, -0.2, 2.6], "RPBE": [-0.37, 0.0, 13.0, 13.1, 13.1], "log10_prefactor": 19.1}], "H2O2*": [{"step": "H2O2* → 2 OH*", "values": "as above"}, {"step": "H2O2* → H2O2(g)", "rev-vdW-DF2": [0.5, 0.5, 10.6, 11.4, 11.9], "r²SCAN+rVV10": [0.66, 0.66, 8.9, 10.0, 10.7], "optB88-vdW": [0.52, 0.52, 10.4, 11.2, 11.7], "RPBE": [-0.05, 0.0, 13.0, 13.1, 13.1], "log10_prefactor": 15.8}, {"step": "H2O2* → OOH* + H*", "rev-vdW-DF2": [0.15, 0.54, 7.6, 8.3, 8.9], "r²SCAN+rVV10": [0.01, 0.53, 7.7, 8.4, 8.9], "optB88-vdW": [0.22, 0.58, 7.2, 8.0, 8.6], "RPBE": [0.4, 0.76, 5.2, 6.4, 7.2], "bonds_at_the_saddle": "O–H 1.46 Å", "log10_prefactor": 13.1}], "CH3*": [{"step": "CH3* → CH2* + H*", "values": "as above"}, {"step": "CH3* + O* → CH2* + OH*", "rev-vdW-DF2": [0.12, 1.46, -2.0, 0.5, 2.2], "r²SCAN+rVV10": [0.13, 1.6, -3.4, -0.7, 1.2], "optB88-vdW": [0.19, 1.54, -2.8, -0.2, 1.6], "RPBE": [0.17, 1.55, -2.8, -0.2, 1.6], "bonds_at_the_saddle": "C–H 1.36 Å, H–O 1.22 Å", "log10_prefactor": 13.3}, {"step": "CH3* → CH3(g)", "rev-vdW-DF2": [2.28, 2.28, -7.2, -3.2, -0.5], "r²SCAN+rVV10": [2.24, 2.24, -6.8, -2.9, -0.2], "optB88-vdW": [2.25, 2.25, -6.9, -3.0, -0.3], "RPBE": [1.75, 1.75, -1.6, 1.4, 3.5], "log10_prefactor": 16.8}], "cod*": [{"step": "cod* → cyclo[CH2CH2CHCHCH2CHCHCH]* + H*", "rev-vdW-DF2": [-0.33, 0.67, 7.5, 8.5, 9.3], "r²SCAN+rVV10": [-0.48, 0.72, 7.1, 8.1, 8.9], "optB88-vdW": [-0.2, 0.68, 7.5, 8.5, 9.2], "RPBE": [-0.11, 0.73, 6.9, 8.1, 8.8], "bonds_at_the_saddle": "C–H 1.53 Å", "log10_prefactor": 14.4}, {"step": "cod* + O* → cyclo[CH2CH2CHCHCH2CHCHCH]* + OH*", "rev-vdW-DF2": [-0.3, 0.98, 3.7, 5.3, 6.5], "r²SCAN+rVV10": [-0.34, 1.02, 3.3, 5.0, 6.2], "optB88-vdW": [-0.24, 0.99, 3.6, 5.2, 6.4], "RPBE": [-0.22, 1.06, 2.8, 4.6, 5.9], "bonds_at_the_saddle": "C–H 1.32 Å, H–O 1.25 Å", "log10_prefactor": 13.9}, {"step": "cod* → cod(g)", "rev-vdW-DF2": [2.21, 2.21, -3.9, 0.2, 3.0], "r²SCAN+rVV10": [2.73, 2.73, -9.4, -4.4, -0.9], "optB88-vdW": [2.14, 2.14, -3.2, 0.8, 3.5], "RPBE": [0.17, 0.17, 13.0, 13.1, 13.1], "log10_prefactor": 19.6}]}, "the_precursor_alone": {"about": "One dose and purge of the precursor on the clean face at 400 °C, in rev-vdW-DF2's simulation.", "gases_given_off_less_taken_up_per_nm2": {"H2(g)": 14, "Pt(CH3)2(cod)(g)": -2.4, "C2H2(g)": 0.18, "cod(g)": 0.14, "CH4(g)": 0.11}, "left_on_each_nm2": {"CCHCHCHCCHCHC*": 2.3, "CCHCHC*": 0.59, "CCHCHCHC*": 0.21, "CHCCHCHC*": 0.19}, "one_of_its_routes": "Pt(CH3)2(cod)(g) → Pt(s) + CCHCHCHCCHCHC* + 1/2 CCHCHC* + 6 H2(g)", "steps": [{"step": "Pt(CH3)2(cod)(g) → Pt(CH3)2(cod)*", "values": "as above"}, {"step": "Pt(CH3)2(cod)* → Pt(CH3)(cod)* + CH3*, with no saddle by assumption", "values": "as above"}, {"step": "Pt(CH3)(cod)* → Pt(cod)* + CH3*", "values": "as above"}, {"step": "Pt(cod)* → Pt(cyclo[CH2CH2CHCHCH2CHCHCH])* + H*", "values": "as above"}, {"step": "Pt(cyclo[CH2CH2CHCHCH2CHCHCH])* → Pt* + cyclo[CH2CH2CHCHCH2CHCHCH]*", "values": "as above"}, {"step": "cyclo[CH2CH2CHCHCH2CHCHCH]* → cyclo[CCHCH2CH2CHCHCH2CH]* + H*", "values": "as above"}, {"step": "cyclo[CCHCH2CH2CHCHCH2CH]* → cyclo[CCH2CH2CHCCHCH2CH]* + H*", "values": "as above"}, {"step": "cyclo[CCH2CH2CHCCHCH2CH]* → cyclo[CCHCH2CHCCHCH2CH]* + H*", "values": "as above"}, {"step": "cyclo[CCHCH2CHCCHCH2CH]* → cyclo[CCCH2CHCCHCH2CH]* + H*", "values": "as above"}, {"step": "cyclo[CCCH2CHCCHCH2CH]* → cyclo[CCCHCH2CHCCHCH]* + H*", "values": "as above"}, {"step": "cyclo[CCCHCH2CHCCHCH]* → CCHCH2CHCCHCHC*", "values": "as above"}, {"step": "CCHCH2CHCCHCHC* → CCHCHCHCCHCHC* + H*", "values": "as above"}, {"step": "CH3* → CH2* + H*", "times": "2", "values": "as above"}, {"step": "CH2* → CH* + H*", "times": "2", "values": "as above"}, {"step": "CH* → C* + H*", "values": "as above"}, {"step": "2 CH* → C2H2*", "times": "1/2", "values": "as above"}, {"step": "C2H2* + C* → CHCHC*", "times": "1/2", "values": "as above"}, {"step": "CHCHC* + C* → CCHCHC*", "times": "1/2", "rev-vdW-DF2": [-0.48, 1.35, -1.1, 1.4, 3.2], "r²SCAN+rVV10": [-0.31, 1.56, -3.3, -0.5, 1.5], "optB88-vdW": [-0.5, 1.33, -0.9, 1.5, 3.3], "RPBE": [-0.54, 1.31, -0.7, 1.7, 3.4], "bonds_at_the_saddle": "C–C 2.19 Å", "log10_prefactor": 13.3}, {"step": "2 H* → H2*, with no saddle by assumption", "times": "6", "note": "Many starts of H2* fell apart as they relaxed on the learned potential PET-MAD, so the simulation lets it split and rejoin with no saddle, beside any path that has one. DFT didn't test that.", "reaction_energy_eV": {"rev-vdW-DF2": 0.86, "r²SCAN+rVV10": 1.13, "optB88-vdW": 0.69, "RPBE": 0.65}}, {"step": "H2* → H2(g)", "times": "6", "rev-vdW-DF2": [0.06, 0.06, 11.6, 11.6, 11.5], "r²SCAN+rVV10": [0.08, 0.08, 11.4, 11.4, 11.3], "optB88-vdW": [0.07, 0.07, 11.5, 11.5, 11.4], "RPBE": [-0.04, 0.0, 12.7, 12.4, 12.3], "log10_prefactor": 12.1}, {"step": "Pt* → Pt(s)", "values": "as above"}]}, "by_thermodynamics": {"about": "Each reactant's most favourable overall reaction by itself or with the film, whatever its rate, among the calculated solids and this network's gases, by rev-vdW-DF2's free energy at 300 °C.", "Pt(CH3)2(cod)": {"reaction": "Pt(CH3)2(cod)(g) → Pt(s) + 11/2 C(s) + 9/2 CH4(g)", "electronic energy, and free energy at 200, 300 and 400 °C with each gas at 1 bar, in eV": {"rev-vdW-DF2": [-4.5, -6.96, -7.41, -7.86], "r²SCAN+rVV10": [-4.66, -7.12, -7.57, -8.02], "optB88-vdW": [-4.57, -7.03, -7.49, -7.93], "RPBE": [-4.2, -6.66, -7.12, -7.56]}, "agreement": "The functionals agree on the sign at 300 °C, where they differ by up to 0.45 eV, or 6% of its mean size."}, "H2O2": {"reaction": "3/4 Pt(s) + H2O2(g) → 1/4 Pt3O4(s) + H2O(g)", "electronic energy, and free energy at 200, 300 and 400 °C with each gas at 1 bar, in eV": {"rev-vdW-DF2": [-1.96, -1.85, -1.82, -1.8], "r²SCAN+rVV10": [-2.16, -2.05, -2.03, -2.0], "optB88-vdW": [-2.08, -1.97, -1.94, -1.92], "RPBE": [-1.64, -1.53, -1.51, -1.48]}, "agreement": "The functionals agree on the sign at 300 °C, where they differ by up to 0.52 eV, or 28% of its mean size."}}, "decomposition_in_the_gas": {"method": "Single points in Gaussian bases in our DFT code, on PBE0-D3(BJ) structures, for the single steps that a search with the learned potential OrbMol-v2 found likeliest. Saddles have transition-state theory's rates, and bonds that break without one a ceiling, from rejoining at every collision. The rates are for 10 Pa of the vapour in 100 Pa of N2, and are forward ones alone, so less is lost where the products rejoin. Surfaces, chains and routes of several steps aren't counted, and can be far faster. Against 5 measured rates of silanes' and aluminium alkyls' eliminations at high pressure, the rates were off by a mean factor of 18.1 in ωB97M-V, 19.8 in PBE0-D3(BJ) and 86.0 in r²SCAN-D4. As free-energy barriers, in ωB97M-V, 8 differences between them of over 0.2 eV (0.68 on average) were 29% off, and 100% had the right sign. So ωB97M-V missed our pass mark (tenfold, with differences under 50% off and 85% right in sign). No transition metal's rate was checked, nor the slowing at low pressure. These rates aren't in the simulation.", "Pt(CH3)2(cod)": {"fastest_at_400_°C": "Pt(CH3)2(cod) → Pt(CH3)2 + cod", "doubts": ["The total lacks Pt(CH3)2(cod) → Pt(cod) + C2H6, which has no rate but may be faster.", "A cyclic diene can pass its hydrogens to the metal and on to another ligand, or lose them as H2, in several steps, which the total lacks."], "log10 of a ceiling on the calculated channels' forward rate per second at 200, 300 and 400 °C": {"ωB97M-V": [-5.3, -0.9, 2.2], "PBE0-D3(BJ)": [-5.6, -1.1, 2.0], "r²SCAN-D4": [-6.0, -1.4, 1.7], "ωB97M(2)": [-8.2, -3.2, 0.2], "CCSD(T)": [-5.4, -0.9, 2.2]}}, "H2O2": {"fastest_at_400_°C": "H2O2 → 2 OH", "doubts": ["The total lacks H2O2 → H2 + O2, which has no rate but may be faster."], "log10 of a ceiling on the calculated channels' forward rate per second at 200, 300 and 400 °C": {"ωB97M-V": [-11.9, -8.1, -5.5], "PBE0-D3(BJ)": [-11.1, -7.5, -4.9], "r²SCAN-D4": [-10.5, -7.0, -4.5], "ωB97M(2)": [-12.1, -8.3, -5.6], "CCSD(T)": [-11.5, -7.8, -5.2]}}}}, "simulated_growth": {"about": "Simulated every 25 °C. Growth is the metal's atoms a nm² in the last cycle, and counts from 0.15. It's unlimited, as in chemical vapour deposition, if it's over 30 or if a dose of the precursor by itself still deposits over a quarter as much after 200 to 1,900 s of it, on the shared steps, which lack any traps or routes that this cycle's add. That deposit may then still be changing, by tenfold or more. What one reactant deposits otherwise is named at about that share, and etching is a net loss of the metal. Such rates assume an endless supply of gas. Self-limited growth needn't be saturated, since the cycle may clear the residues that stop a reactant by itself. A window is where growth is self-limited, the metal's share of the deposit is within 9 at.% of the film's, the precursor doesn't go on depositing with its residues, and no foreign solid is named. One is named only if it's favoured at the end of every dose (in unlimited growth, of the precursor's), among the elements and the incomplete set of compounds, nearly all binary, that were calculated. The face also has to hold over one atom a nm² of each of its foreign elements, even if only in whole ligands, so a solid may be favoured within a window too. Of several, the one that gains most for each of its atoms is named, though another may be more stable. Where the cycles swing, and no solid passes that test in all of them, one that passes it in over half of them is named. All four functionals put every checked deposition from a halide, a carbonyl or RuO4 too far uphill, by about half of its enthalpy's mean size, so a lack of growth, or etching, may be false even where they agree.", "doubt": "As the precursor lands, a ligand already lets go of much of its hold on the metal, so its binding includes that, and its first barriers aren't those of the whole molecule. Whether a search finds such a form is partly chance, and can make similar precursors' binding differ by over 2 eV. The precursor's carbon has no sink in the model's main runs, so any that stays shuts the face, and limits the growth by assumption. A lack of deposition by the precursor alone, or a window's upper end, is therefore no sign that it's stable. In the other limit, if its carbon can also become graphite with no barrier, which may be too easy, the precursor alone first goes on depositing at 450 °C in rev-vdW-DF2. Only bare C atoms and chains become graphite, so any other fragments can jam the face, and delay that by over 100 K. PtO2 leaves as fast as its vapour pressure in the model allows at 425 to 525 °C in rev-vdW-DF2; 625 to 650 °C in r²SCAN+rVV10; 450 to 600 °C in optB88-vdW. That rate is an upper bound, and the pressure can be several powers of ten off, so any etching, onset or end of growth there is unsure. At 125 °C in r²SCAN+rVV10 the cycles don't settle, but swing, and their mean is given. Such swings need the model's uniform layer, and may not be real. Up to 400 °C the film is etched as PtO2 in only some functionals (225 to 400 °C in RPBE), so that may be their error. At 225 °C that gas's vapour pressure is about 1e-15 Pa in rev-vdW-DF2, 1e-23 Pa in r²SCAN+rVV10, 1e-16 Pa in optB88-vdW and 1e0 Pa in RPBE. Near or below the simulated amounts of O*, DFT's layers rebuild the face or react, so their saturation is unsure, and a real face may go on reacting.", "rev-vdW-DF2": {"outcomes": {"50 to 150 °C": "no growth of Pt, with solid C favoured", "175 to 200 °C": "self-limited growth, with solid C favoured", "225 to 475 °C": "self-limited growth", "500 to 650 °C": "etching"}, "°C": [100, 150, 200, 250, 300, 350, 400], "Pt in a cycle": [0, -0.0058, 1.3, 2.2, 2.4, 2.4, 2.4], "Pt from the precursor alone, with no sink for its carbon": [0, 0.011, 0, 0, 0, 0, 0.013], "Pt from the precursor alone, if its residues can form solids, and its carbon graphite, with no barrier": [0, 0.011, 0.0078, 0, 0, 0, 0], "still_changing_in_the_last_cycle": "150 °C", "C left in broken ligands by its first dose": [9.6, 16, 18, 21, 23, 23, 23], "at_150_°C_where_the_cycles_give_no_growth": {"left_on_each_nm2": {"O*": 8.5, "PtO(cod)*": 2.3, "PtO2*": 1.2, "Pt(cyclo[CH2CH2CHCHCH2CHCHCH])*": 0.23}}}, "r²SCAN+rVV10": {"outcomes": {"50 to 100 °C": "no growth of Pt, with solid C favoured", "125 °C": "no growth of Pt, with solid PtO2 favoured", "150 °C": "no growth of Pt, with solid C favoured", "175 to 200 °C": "self-limited growth, with solid C favoured", "225 to 650 °C": "self-limited growth"}, "°C": [100, 150, 200, 250, 300, 350, 400], "Pt in a cycle": [0, 0, 0.99, 2.2, 2.5, 2.7, 2.6], "Pt from the precursor alone, with no sink for its carbon": [0, 0.02, 0, 0, 0, 0, 0.0074], "Pt from the precursor alone, if its residues can form solids, and its carbon graphite, with no barrier": [0, 0.027, 0, 0, 0, 0, 0], "where_the_layer_swings_from_cycle_to_cycle_so_that_the_last_ones'_mean_is_given": "125 °C", "C left in broken ligands by its first dose": [12, 17, 18, 20, 22, 22, 22], "at_150_°C_where_the_cycles_give_no_growth": {"left_on_each_nm2": {"O*": 12, "PtO(cod)*": 2.5}, "most_limiting_step": "None was confirmed. Making Pt(CH3)(cod)* → Pt(CH3)* + cod* ten times faster both ways raises the growth a few cycles later from 0.00016 to 0.00054, the most of 1 tried that pile up no residue, but that gain fades. Over the last 20 of 200 more cycles the mean growth is 2.1e-05 with that haste, and 2.1e-06 without. No other step was followed so long."}}, "optB88-vdW": {"outcomes": {"50 °C": "no growth of Pt, with solid PtO2 favoured", "75 to 150 °C": "no growth of Pt, with solid C favoured", "175 to 225 °C": "self-limited growth, with solid C favoured", "250 to 500 °C": "self-limited growth", "525 to 650 °C": "etching"}, "°C": [100, 150, 200, 250, 300, 350, 400], "Pt in a cycle": [0, 0.0082, 0.94, 2.9, 2.8, 2.7, 2.7], "Pt from the precursor alone, with no sink for its carbon": [0, 0.007, 0.013, 0, 0, 0, 0], "Pt from the precursor alone, if its residues can form solids, and its carbon graphite, with no barrier": [0, 0.007, 0.022, 0, 0, 0.021, 3.4], "still_changing_in_the_last_cycle": "150 °C", "C left in broken ligands by its first dose": [5.8, 14, 17, 21, 24, 24, 24], "at_150_°C_where_the_cycles_give_no_growth": {"left_on_each_nm2": {"O*": 3.8, "PtO2*": 3.0, "PtO(cod)*": 2.2, "Pt(cyclo[CH2CH2CHCHCH2CHCHCH])*": 0.28}, "most_limiting_step": "None was confirmed. Making Pt(CH3)2(cod)* → Pt(CH3)2* + cod* ten times faster both ways raises the growth a few cycles later from 0.0075 to 0.05, the most of 41 tried that pile up no residue, but that gain fades. Over the last 20 of 200 more cycles the mean growth is 0.0048 with that haste, and 0.0012 without. No other step was followed so long."}}, "RPBE": {"outcomes": {"50 to 200 °C": "no growth of Pt", "225 to 650 °C": "etching"}, "°C": [100, 150, 200, 250, 300, 350, 400], "Pt in a cycle": [0, -0.016, -0.096, -0.39, -1.2, -3.2, -7.5], "Pt from the precursor alone, with no sink for its carbon": [0, 0, 0, 0, 0, 0, 0], "Pt from the precursor alone, if its residues can form solids, and its carbon graphite, with no barrier": [0, 0, 0, 0, 0, 0, 0], "C left in broken ligands by its first dose": [0, 0, 0, 0, 0, 0, 0], "at_200_°C_where_the_cycles_give_no_growth": {"left_on_each_nm2": {"O*": 3.1}}}, "rev-vdW-DF2, if every adsorbate crowds every other": {"50 to 75 °C": "no growth of Pt, with solid PtO2 favoured", "100 to 150 °C": "no growth of Pt, with solid C favoured", "175 °C": "self-limited growth, with solid C favoured", "200 °C": "no growth of Pt, with solid PtO2 favoured", "225 °C": "self-limited growth, with solid C favoured", "250 to 475 °C": "self-limited growth", "500 to 650 °C": "etching"}}, "one_simulated_cycle": {"about": "Cycle 3 of rev-vdW-DF2's simulation at 325 °C, on each nm². Only the largest amounts are given.", "doses": [{"dose": "Pt(CH3)2(cod)", "gases_given_off_less_taken_up": {"H2(g)": 12, "H2O(g)": 3.2, "Pt(CH3)2(cod)(g)": -2.4, "CO(g)": 0.56, "CO2(g)": 0.39, "C2H2(g)": 0.33, "CH4(g)": 0.1}, "left_after_its_purge": {"CCHCHCCCHCHC*": 1.9, "CCHCHC*": 1.6}}, {"dose": "H2O2", "gases_given_off_less_taken_up": {"H2O(g)": 730, "H2O2(g)": -730, "O2(g)": 340, "CO2(g)": 18, "CO(g)": 3.6, "CH2CO(g)": 0.09, "H2(g)": 0.025}, "left_after_its_purge": {"O*": 4.5}}]}, "simulated_window_up_to_400_°C": {"rev-vdW-DF2": "225 to 400 °C", "r²SCAN+rVV10": "225 to 400 °C", "optB88-vdW": "250 to 400 °C", "RPBE": "none", "agreement": "The functionals disagree on whether there is one.", "rev-vdW-DF2, if every adsorbate crowds every other": "250 to 400 °C", "rev-vdW-DF2, if the steps whose tops weren't found have no barrier": "225 to 400 °C", "what the precursor's own deposition leaves of each window if its carbon can also become graphite with no barrier": {"rev-vdW-DF2": "225 to 400 °C", "r²SCAN+rVV10": "225 to 400 °C", "optB88-vdW": "250 to 375 °C"}, "caveat": "Within rev-vdW-DF2's window, a long dose of the precursor by itself favours solid C. It might go on decomposing on that solid, which the model can't show, so a real window may end far lower.", "solids_within_a_cycle": "At 325 °C rev-vdW-DF2 favours solid C after Pt(CH3)2(cod), by 1.04 eV an atom; and Pt3O4 after H2O2, by 0.24 eV an atom. The model keeps such atoms on top, for another dose to remove, so a real film may be less pure, or that solid.", "self-limited growth, without the window's other conditions": {"rev-vdW-DF2": "175 to 400 °C", "r²SCAN+rVV10": "175 to 400 °C", "optB88-vdW": "175 to 400 °C", "RPBE": "none"}}}